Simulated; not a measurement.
{"formula": "BiVO4", "space_group": "I4_1/a", "property": "an insulator's quasiparticle gap, as photoemission measures it", "method": {"name": "G₀W₀, starting from the crystal as relaxed in r²SCAN", "program": "dft", "settings": {"start": "r²SCAN"}, "as_run": ["G₀W₀ from r²SCAN, by the DFT code, on the structure that r²SCAN relaxed in the DFT code, with the screening's full dependence on frequency and without spin–orbit coupling or phonons."], "by_quantity": ["band gap, least direct gap: G₀W₀ from r²SCAN"], "in_general": "One step of many-body perturbation theory corrects a starting functional's band edges for screened exchange and correlation. Excitons, phonons and spin–orbit coupling, which usually lower absorption edges, are left out. Started from r²SCAN it averaged 0.1 eV above 24 simple solids' measured gaps, and started from HSE06 0.3, scattering by 0.2. Those tests extrapolated the basis, where this calculation takes the DFT code's correction for it, and their errors needn't hold where compact d or f levels form a band edge. The DFT code calculates the quasiparticle levels. Our own scripts extrapolate them in k-points, apply the DFT code's correction for the incomplete basis, interpolate the corrections onto the crystal's denser bands, and for heavy atoms may estimate spin–orbit coupling from its effect in r²SCAN."}, "notes": ["G₀W₀ from r²SCAN, by the DFT code, on the structure that r²SCAN relaxed in the DFT code, with the screening's full dependence on frequency and without spin–orbit coupling or phonons."], "caution": "Some of these results are doubtful; see the notes after them.", "values": {"band_gap_by_G₀W₀_from_r²SCAN_in_eV": 3.31, "least_direct_gap_by_G₀W₀_from_r²SCAN_in_eV": 3.38, "excess_of_the_least_direct_gap_over_the_band_gap_by_G₀W₀_from_r²SCAN_in_eV": 0.07}, "structure": {"origin_choice": 2, "cell": {"a": 5.121, "c": 11.624}, "sites": [["Bi", "4a", 0, 0.25, 0.125], ["V", "4b", 0, 0.25, 0.625], ["O", "16f", 0.1391, -0.001, 0.2963]], "relaxed_in": "r²SCAN", "starting_structure": "a calculated one from the Materials Project"}, "notes_on_the_results": {"notes": ["Band gap by G₀W₀: 3.31 eV, indirect, from a point near k = (0.32, 0.35, 0) to a point near k = (0.09, 0.5, 0). The least direct gap is 3.38 eV, at a point near k = (0.11, 0.46, 0). Here k is in the reciprocal axes of the conventional cell.", "In r²SCAN, G₀W₀'s two edge states lie 2.42 eV apart. With bare exact exchange in place of r²SCAN's exchange and correlation they would lie 12.4 eV apart, so screening takes back 9.1 eV. The quasiparticles' weights Z are 0.75 at the top and 0.73 at the bottom.", "Convergence: 64 k-points, with the screening and the empty bands cut off at 100 eV, give an unconverged 3.48 eV between the final edge states. Extrapolating the mesh, from 27 and 64 points, changes that by −0.01 eV. The DFT code's own correction for the incomplete basis, taken from two further runs on that finer mesh, one without it and one with it and with the program's own choice of bands and screening cutoff, changes those states' separation by −0.16 eV. An edge lies between the mesh's points, where the correction is interpolated. The numerical error is about ±0.25 eV, mostly from the basis. That error's share from the basis isn't measured for this crystal, but is taken as 40% of the correction, and at least 0.25 eV.", "The compact d levels of V converge very slowly with the basis in GW, so where they form a band edge, the gap rests on the DFT code's correction for that basis, and may be off by a few tenths of an eV. But its accuracy isn't established for V, where the error may be larger. Spin–orbit coupling narrows r²SCAN's gap by 0.14 eV, and with its effect on each edge G₀W₀ would give about 3.16 eV."], "on_the_method": {"caveats": ["The compact d levels of V converge very slowly with the basis in GW, so where they form a band edge, the gap rests on the DFT code's correction for that basis, and may be off by a few tenths of an eV. But its accuracy isn't established for V, where the error may be larger.", "An edge lies between the mesh's points, where the correction is interpolated. The numerical error is about ±0.25 eV, mostly from the basis. That error's share from the basis isn't measured for this crystal, but is taken as 40% of the correction, and at least 0.25 eV."], "uncertainty_of_the_calculation": {"band gap": "0.25 eV"}}}, "run_times": {"this_calculation": ["G₀W₀@r²SCAN quasiparticle energies with their ground state (12 atoms, 3×3×3 k-mesh, 398 bands, 100 eV screening cutoff): 19 s on 4 vCPUs (Intel Xeon).", "G₀W₀@r²SCAN quasiparticle energies with their ground state (12 atoms, 4×4×4 k-mesh, 398 bands, 100 eV screening cutoff): 27 s on 16 vCPUs (AMD EPYC).", "G₀W₀@r²SCAN quasiparticle energies without the basis correction, with their ground state (12 atoms, 4×4×4 k-mesh, 398 bands, 100 eV screening cutoff): 40 s on 4 vCPUs (Intel Xeon).", "G₀W₀@r²SCAN quasiparticle energies with the basis correction, with their ground state (12 atoms, 4×4×4 k-mesh, 283 bands, 100 eV screening cutoff): 46 s on 4 vCPUs (Intel Xeon).", "r²SCAN single point with band energies, 2 runs (12 atoms, 75 k-points): 6 s (bands at 12 k-points) and 6 s (bands at 5 k-points) on 4 vCPUs (AMD EPYC).", "r²SCAN+SOC single point with band energies (12 atoms, 75 k-points, with a search for the band edges over many further k-points): 8 s on 16 vCPUs (Intel Xeon).", "Together these used 17 vCPU-minutes."]}}